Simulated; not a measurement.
{"formula": "Ra2SrTeO6", "space_group": "Fm-3m", "property": "refractive index and optical absorption", "method": {"name": "r²SCAN by independent particles, moved to HSE06's gap, without excitons, local fields, phonons or spin–orbit coupling", "program": "dft", "known_error": "In our tests on 54 crystals with direct gaps over 1.2 eV, it missed the refractive index measured below the gap by 3% on average, while Abbe numbers were about a quarter too high, and absorption near the edge was often only half the measured."}, "notes": ["If p, d or f levels of Te form a band edge, spin–orbit coupling mixes them, which can brighten a weak or forbidden transition, though not one that parity forbids.", "The remaining notes are on the crystal's structure and ground state.", "Nearly all the compounds of Ra from which the hull is built are copies of like elements' compounds, so a missing competing phase is likelier than usual.", "The gap in r²SCAN is typically 20 to 30% too narrow, by our tests."], "values": {"refractive_index_at_long_wavelengths": 1.89, "electronic_permittivity": 3.56, "refractive_index_at_589_nm": 1.91, "abbe_number": 49, "onset_of_direct_absorption_at_1_per_μm_eV": 5.61, "onset_above_band_gap_eV": 0.64, "onset_of_direct_absorption_at_10_per_μm_eV": 6.29, "direct_absorption_at_589_nm_per_μm": 0, "efficiency_of_an_ideal_solar_cell_0.5_μm_thick_by_direct_absorption_percent": 0.0}, "structure": {"cell": {"a": 8.694}, "sites": [["Ra", "8c", 0.25, 0.25, 0.25], ["Sr", "4a", 0, 0, 0], ["Te", "4b", 0.5, 0.5, 0.5], ["O", "24e", 0.2772, 0, 0]], "relaxed_in": "r²SCAN", "starting_structure": "a guess, made by putting other elements into another crystal's structure, with its cell estimated from like compounds, by learned potentials and a fit to DFT's volumes"}, "ground_state": {"method": "r²SCAN", "program": "dft", "energy_above_hull_meV_per_atom": 0, "magnetic_order": "none"}, "notes_on_the_results": {"notes": ["Every transition is moved up by 0.98 eV, which makes the least direct gap 4.97 eV, as in HSE06. That is also its band gap.", "The transition across r²SCAN's least direct gap, at Γ, is forbidden or nearly so: its Kane energy 2|p|²/m is under 0.01 eV. The first transition at that point whose mean Kane energy is 1 eV or more lies 0.64 eV higher.", "Direct absorption that is under 1 per μm, but can still matter in a thick piece, begins at the least direct gap of 4.97 eV.", "Up to 12 eV, the mean ε₂, smoothed by 0.1 eV, has peaks of 2.1 at 7.1 eV, 6.9 at 9.1 eV and 5.3 at 10.3 eV.", "The onsets share the error of HSE06's gap. In our tests on crystals other than halides to which it gave 4 to 6 eV, HSE06 missed 14 measured band gaps by 0.4 eV on average, nearly always too narrow, and 28 edges of absorption by as much, either way.", "The remaining notes are on the crystal's structure and ground state.", "The crystal's relaxation began in space group R-3 with 10 atoms in the primitive cell, and ended within 0.03 Å of the higher symmetry of space group Fm-3m."]}, "run_times": {"this_property": ["HSE06 single point with band energies (10 atoms, 3×3×3 k-mesh, bands at 3 k-points): 11 s on 16 vCPUs (Intel Xeon).", "r²SCAN single point with independent-particle optics, 2 runs (10 atoms, 5×5×5 k-mesh): 10 s (1 k-point for the optics, 35 empty bands) and 2.1 min (49 empty bands, k·p interpolation between the k-points) on 4 vCPUs (Intel Xeon).", "Together these used 12 vCPU-minutes."]}}